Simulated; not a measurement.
{"formula": "Sr2LaNbO6", "space_group": "P2_1/c", "property": "Seebeck coefficient against doping and temperature", "of": {"carriers": "holes"}, "method": {"name": "Boltzmann equation at a constant relaxation time, on r²SCAN's bands with spin–orbit coupling", "program": "The DFT code and BoltzTraP2 26.3.1", "known_error": "In our only tests with gaps over 1 eV in r²SCAN, on three oxides and TiCoSb, whose gaps reach 2.2 eV, it fell short of all 14 measured coefficients, typically by a third. Our checks add no k-points between the lines that a note describes, so a value can occasionally be off by several times what they show, above all where many bands cross near an edge, as in a supercell."}, "notes": ["Each mass is that of one parabolic band with as many holes and the same conductivity or Seebeck coefficient.", "The values without an axis are for grains of all orientations side by side. In so low a symmetry the axes are the conductivity's principal ones, which are found anew at each doping and temperature.", "While one sign of carrier conducts, the coefficient depends on how the relaxation time changes with energy, and not on its length. The second set of values has scattering in proportion to the density of states, which in doped crystals missed measurements by more, nearly always falling short, and sometimes had the wrong sign.", "Doping only moves the Fermi level in the static crystal's bands, which is crude at 10²¹ per cm³. Phonon drag and polarons are left out, and whether the crystal can be so doped or so heated isn't calculated.", "The remaining notes are on the crystal's structure and ground state.", "In a wide-gap oxide of Ti, V, Nb, Ta, Mo or W, the gap in r²SCAN is typically 0 to 15% below the measured edge of absorption, by our tests."], "caution": "Some of these results are doubtful; see the notes after them.", "values": {"net_doping_per_cm3": [1e+18, 1e+19, 1e+20, 1e+21], "seebeck_coefficient_microvolt_per_K": {"300 K": [784, 586, 387, 190], "600 K": [831, 632, 434, 234], "900 K": [862, 663, 465, 266]}, "seebeck_coefficient_with_scattering_by_density_of_states_microvolt_per_K": {"300 K": [771, 573, 375, 185], "600 K": [829, 631, 432, 234], "900 K": [855, 657, 458, 259]}, "seebeck_coefficient_by_axis_microvolt_per_K": {"best conducting": {"300 K": [781, 583, 384, 187], "600 K": [822, 624, 425, 225], "900 K": [848, 649, 451, 251]}, "second": {"300 K": [787, 589, 390, 195], "600 K": [840, 641, 443, 244], "900 K": [874, 676, 477, 279]}, "third": {"300 K": [788, 590, 391, 194], "600 K": [840, 641, 443, 244], "900 K": [877, 678, 480, 282]}}, "conductivity_over_relaxation_time_1e18_per_ohm_m_s": {"300 K": [0.0045, 0.045, 0.45, 4.2], "600 K": [0.0035, 0.035, 0.35, 3.4], "900 K": [0.0029, 0.029, 0.29, 2.8]}, "conductivity_over_relaxation_time_by_axis_1e18_per_ohm_m_s": {"best conducting": {"300 K": [0.0072, 0.072, 0.72, 6.8], "600 K": [0.0055, 0.055, 0.54, 5.2], "900 K": [0.0042, 0.042, 0.42, 4.0]}, "second": {"300 K": [0.0035, 0.035, 0.35, 3.4], "600 K": [0.0029, 0.029, 0.29, 2.8], "900 K": [0.0025, 0.025, 0.25, 2.5]}, "third": {"300 K": [0.0027, 0.027, 0.27, 2.5], "600 K": [0.0022, 0.022, 0.22, 2.1], "900 K": [0.0019, 0.019, 0.19, 1.9]}}, "fermi_level_below_the_valence_band_top_eV": {"300 K": [-0.18, -0.12, -0.06, 0.01], "600 K": [-0.41, -0.29, -0.17, -0.04], "900 K": [-0.65, -0.47, -0.29, -0.1]}, "conductivity_mass_in_electron_masses": {"300 K": [6.3, 6.3, 6.3, 6.7], "600 K": [8.0, 8.0, 8.0, 8.3], "900 K": [9.7, 9.7, 9.8, 10]}, "seebeck_mass_in_electron_masses": {"300 K": [9.5, 9.5, 9.4, 8.8], "600 K": [6.8, 6.8, 6.8, 6.4], "900 K": [5.8, 5.8, 5.8, 5.6]}, "highest_power_factor_over_relaxation_time_1e10_W_per_m_K2_s": {"300 K": 15, "600 K": 19, "900 K": 20}, "doping_at_that_power_factor_per_cm3": {"300 K": 1e+21, "600 K": 1e+21, "900 K": 1e+21}, "seebeck_coefficient_at_that_power_factor_microvolt_per_K": {"300 K": 190, "600 K": 234, "900 K": 266}, "gap_of_these_bands_eV": 3.73}, "structure": {"cell": {"a": 5.887, "b": 6.072, "c": 10.249, "beta": 124.71}, "sites": [["Sr", "4e", 0.2609, 0.0475, 0.7475], ["La", "2a", 0, 0, 0], ["Nb", "2d", 0.5, 0, 0.5], ["O", "4e", 0.1738, 0.042, 0.2749], ["O", "4e", 0.2743, 0.6825, 0.0484], ["O", "4e", 0.3832, 0.2281, 0.0606]], "relaxed_in": "r²SCAN", "starting_structure": "a calculated one from the Alexandria database"}, "ground_state": {"method": "r²SCAN", "program": "dft", "energy_above_hull_meV_per_atom": 16, "magnetic_order": "none"}, "notes_on_the_results": {"notes": ["The holes are so heavy that they may hop rather than move in bands, which the calculation assumes.", "The bands have a gap of 3.73 eV, against a gap of 3.73 eV without spin–orbit coupling. r²SCAN puts empty f bands too low and filled ones too high, so these results would be unreliable if the narrow f bands of La lay near a band edge, which this calculation doesn't tell.", "Within 0.3 eV of their top, the valence bands have maxima at the zone-boundary point k = (0.5, 0, 0) (one valley), at a point near k = (0.12, 0.33, −0.49) (4 valleys, 0.01 eV lower), at the zone-boundary point k = (0, 0.5, 0.5) (one valley, 0.04 eV lower), at a point near k = (0.23, 0, 0.25) (one valley, 0.10 eV lower) and further off at other points. Here k is in the reciprocal axes of the conventional cell. Valleys with a barrier of under 15 meV between them count as one. Where two bands cross, the interpolation can make the crossing look like a valley.", "The sums count the calculated bands' states within 1.2 eV of the band edges, with BoltzTraP2's limit on the Fermi function's argument (fd._FD_XMAX) set to 60. For the second set, our script finds the mean squared velocity at each energy in bins of 0.005 meV, on up to eight randomly shifted k-meshes.", "BoltzTraP2 interpolated the bands from 1,088 k-points that symmetry leaves distinct, and misses further points near the edges by about 1 meV. The crystal's lattice planes lie up to 8.4 Å apart, so each k-point near a band edge was put on a line of 16 across the zone, at right angles to those planes. As a check, the sums were repeated with lines of half as many, and with a Fourier series that is smoother from one line to the next, each time with other random shifts. That changes the given tables of Seebeck coefficients and conductivities by 2% or less, with a coefficient's size taken as at least 86 μV/K and at most 500.", "The highest power factor is sought among the dopings of 10¹⁷ to 10²¹ per cm³ that give the coefficient the carriers' own sign, and leave the Fermi level within 0.5 eV of the gap. At 300, 600 and 900 K it is still rising at one of those limits.", "The remaining notes are on the crystal's structure and ground state.", "Learned potentials relaxed some other structures of this formula and put them higher, and DFT didn't calculate them, so one may still be lower."]}, "run_times": {"this_property": ["r²SCAN+SOC single point with band energies, 2 runs (20 atoms, 36 k-points): 51 s (bands at 45 k-points) and 2.5 min (bands at 178 k-points) on 16 vCPUs (Intel Xeon).", "r²SCAN+SOC single point with band energies, 4 runs (20 atoms, 36 k-points): from 2.0 min to 9.8 min (both of those: bands at 228 k-points) on 16 vCPUs (Intel Xeon), summing to 21 min.", "BoltzTraP2, band interpolation and Boltzmann transport, 3 runs (20 atoms, 24 bands): from 30 s (1,088 irreducible k-points) to 38 s (552 irreducible k-points) on 4 vCPUs (AMD EPYC), summing to 1.7 min.", "BoltzTraP2, band interpolation and search for valleys (20 atoms, 24 bands, 183 irreducible k-points): 2 s on 4 vCPUs (Intel Xeon).", "Together these used 6.7 vCPU-hours."]}}